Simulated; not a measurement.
{"formula": "K2(OH)Br", "space_group": "P2_1/m", "property": "point defect", "of": {"defect": "interstitial K"}, "method": {"name": "r²SCAN supercell at one k-point, searched from several starting structures in PBEsol, relaxed in VASP, given its energies by single points in our DFT code, corrected for its size, and set against HSE06's band edges", "program": "VASP 6.6.1 for the supercells' structures, with our DFT code for their energies, our DFT code for the band edges and the permittivity, and pydefect 0.10.1 for the correction", "known_error": "This sort of defect wasn't checked systematically, but donors' levels deeper than 0.1 eV were 0.4 eV from measured ones on average, and anion vacancies' 0.6 eV; formation energies were 0.5 eV off for Schottky and Frenkel pairs, nearly all in halides, and a like calculation of neutral oxygen vacancies was 0.8 eV off. All those tests but the oxygen vacancies' had VASP's energies for the supercells, and not our DFT code's. The cells weren't relaxed again in our DFT code, which would usually change the energies only slightly."}, "notes": ["Charges from +1 to −1 were calculated, in a supercell of 50 atoms whose images lie 10.0 Å apart. There, at one mean-value k-point, away from Γ, VASP relaxed six defect structures with PBEsol, and then, with r²SCAN, the best at each charge that the defect held. A relaxation stops, often at its first step in the second functional, once it is predicted to gain under 4 meV more in the first or 8 meV in the second, and that gain is counted. One that runs out of steps may have up to 50 meV left. The size correction (after Kumagai and Oba) uses a static permittivity of 5.4 to 6.2 by axis.", "Only its likeliest places were calculated, so a lower one may have been missed. Only the nearest neighbours are listed, so longer bonds may be left out. HSE06 often makes so wide a gap too narrow, by a few tenths of an eV or, in the widest, by over 2 eV, so levels may lie further from one edge or both than is given, and one just inside the true gap may be missed. The edges' error also passes into the formation energies of charged states, and of those with a shallow or localised carrier.", "The remaining notes are on the crystal's structure and ground state.", "The gap in r²SCAN is typically 20 to 30% too narrow, by our tests."], "caution": "Some of these results are doubtful; see the notes after them.", "values": {"host_band_gap_eV": 5.17, "stable_charges": [1, 0], "transition_levels": [{"charges": "+1/0", "above_valence_band_eV": 4.99, "below_conduction_band_eV": 0.18, "kind": "shallow donor"}], "formation_energy_with_fermi_level_at_valence_band_top_eV": {"+1": -2.79, "0": 2.2}, "formation_energy_with_fermi_level_in_mid_gap_eV": -0.21, "growth_for_these_energies": {"favours_the_defect": "most", "chemical_potentials_from_elements_at_0_K_eV": {"K": 0.0}, "in_equilibrium_with": ["elemental K"]}, "opposite_growth": {"chemical_potentials_from_elements_at_0_K_eV": {"K": -2.03}, "in_equilibrium_with": ["O₂ gas at 1000 K and 1 bar", "solid KOH from the Materials Project", "solid KOH·H₂O from the Materials Project"], "adds_to_formation_energy_eV": 2.03}}, "structure": {"cell": {"a": 6.71, "b": 4.248, "c": 8.47, "beta": 108.15}, "sites": [["K", "2e", 0.205, 0.25, 0.3818], ["K", "2e", 0.2098, 0.25, 0.966], ["O", "2e", 0.8135, 0.25, 0.8281], ["H", "2e", 0.6622, 0.25, 0.7887], ["Br", "2e", 0.6784, 0.25, 0.3]], "relaxed_in": "r²SCAN", "starting_structure": "a calculated one from the Materials Project"}, "ground_state": {"method": "r²SCAN", "program": "our DFT code", "energy_above_hull_meV_per_atom": 3, "magnetic_order": "none"}, "notes_on_the_results": {"notes": ["Aligned by the mean electrostatic potential, HSE06's valence-band top lies 0.74 eV below r²SCAN's, and its conduction-band bottom 0.17 eV above r²SCAN's, whose gap is 4.26 eV with the supercell's settings. Unless it is said below, a deep level stays put while those edges move, so its depth changes by that edge's shift.", "The formation energies and levels are from single points in our DFT code with r²SCAN, at the same k-point, on the structures that VASP relaxed: the perfect cell's and the defect's at charges of +1, 0 and −1. The elements' energies are our DFT code's too, as the chemical potentials are. The structures, the spins, the orbitals that decide which states count and the band masses are VASP's. So are r²SCAN's own gap and band edges above.", "The level (+1/0) is shallow: no deeper state of its electron was found by a search that began in PBEsol, and a hydrogen-like model with a calculated band mass of 0.43 free-electron masses binds it by roughly 0.18 eV.", "At a charge of +1, it has 1 O at 2.52 Å and 3 Br at 3.03 Å.", "These energies put the crystal 3 meV per atom above its competing phases of other formulas, which is within the functional's error, so it is taken as level with them, which narrows the chemical potentials' range or fixes them.", "With the Fermi level at the valence-band top, the formation energy is 8.29 eV at a charge of −1. By these runs that charge is never stable, and in a larger cell the defect may not keep it.", "Br₂, H₂ and O₂ are taken as no richer than at 1000 K and 1 bar, and all else is at 0 K. With the Fermi level less than 2.79 eV above the valence-band top its energy is below zero, so it would form until it had pushed the Fermi level back."]}, "run_times": {"this_property": ["Our DFT code, r²SCAN single point (10 atoms, 36 k-points): 10 s on 4 vCPUs (Intel Xeon).", "Our DFT code, HSE06 single point with band energies (10 atoms, 30 k-points, bands at 3 k-points): 43 s on 16 vCPUs (Intel Xeon).", "Our DFT code, r²SCAN single point with band energies (10 atoms, 96 k-points, bands at 4 k-points): 13 s on 4 vCPUs (Intel Xeon).", "Our DFT code, r²SCAN DFPT Γ-point phonons, permittivity and Born charges with their ground state (10 atoms, 36 k-points, further k-points of its own for the field's response): 19 s on 16 vCPUs (AMD EPYC).", "pydefect, finite-size charge corrections, 7 runs: 2 to 3 s each on 4 vCPUs (AMD EPYC), summing to 15 s.", "Our DFT code, r²SCAN single point, 4 runs (1 k-point): from 16 s (50 atoms) to 40 s (51 atoms, spin-polarised) on 4 vCPUs (Intel Xeon), summing to 94 s.", "Its runs, timed or not, include those on the perfect crystal, and any on an element, but not those behind its hull of competing phases."]}}